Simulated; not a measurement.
{"formula": "Ga8SbAs7", "space_group": "F-43m", "property": "core-level shift in X-ray photoemission", "of": {"line": "Sb 3d", "reference": "antimony, in space group 166"}, "method": {"name": "r²SCAN without spin–orbit coupling, with a core electron taken out of one atom in a supercell of 64 atoms, and the valence electrons relaxed (ΔSCF). Our own script subtracts the reference crystal's result", "program": "VASP 6.6.1, with our DFT code and pydefect 0.10.1 for a charged supercell's images", "known_error": "In our tests on 31 lines of mostly covalent crystals with a gap and no oxygen or halogen, it missed the measured shifts by 0.3 eV on average, usually too high, and by about 0.9 in diamond, AlN and ZnS, while in ionic oxides most shifts were about 1 eV too high."}, "notes": ["The hole leaves the supercell charged. The screening part includes a correction of +0.14 eV for its periodic images, with the electrons' permittivity of 12.4 that our DFT code gives in r²SCAN.", "Counted from the valence band's top, as the known error's measurements of such crystals are too, a shift tells as much of that top as of the atom's charge. Counted from the Fermi level, as most spectra are, the line would lie higher by up to that top's real distance from the conduction band. The top is r²SCAN's, whose error differs between kinds of state, so a small shift between two crystals with unlike tops may be the functional's.", "If the valence band's top is mainly of the p states of Sb, spin–orbit coupling would raise it, and the shift with it, by tenths of an eV.", "A positive shift is a higher binding energy than the reference's. The initial-state part is from the level's depth in the ground state, and the screening part is positive where the hole is screened less well than in the reference. Satellites, vibrations and surfaces are left out.", "The level's depth is from the crystal's own cell, and the screening part from two runs of the supercell with the same settings, with the hole and without. There the hole's atom is a species of its own, and the others may have softer PAW files.", "The reference was calculated at its measured structure.", "The remaining notes are on the crystal's structure and ground state.", "With spin–orbit coupling a gap in r²SCAN is usually too narrow, so it needn't be nearer the real one than the gap without."], "caution": "The crystal's structure or ground state is in some doubt; see the notes after the results.", "structure": {"cell": {"a": 11.455}, "sites": [["Ga", "16e", 0.1295, 0.1295, 0.1295], ["Ga", "16e", 0.6247, 0.6247, 0.6247], ["Sb", "4a", 0, 0, 0], ["As", "4b", 0.5, 0.5, 0.5], ["As", "24g", 0.0001, 0.25, 0.25]], "relaxed_in": "r²SCAN", "starting_structure": "an ordered model of a disordered alloy, made by putting other elements into a structure from the Materials Project or the Crystallography Open Database and relaxing it with the learned potential PET-OMat"}, "values": {"binding_energy_from_the_valence_band_top_eV": 527.39, "binding_energy_shift_eV": -0.81, "initial_state_part_eV": -1.31, "screening_part_eV": 0.5, "counted_from": "the valence band's top", "reference_counted_from": "the Fermi level"}, "ground_state": {"method": "r²SCAN", "program": "our DFT code", "energy_above_hull_meV_per_atom": 18, "magnetic_order": "none"}, "notes_on_the_results": {"notes": ["The remaining notes are on the crystal's structure and ground state.", "Without spin–orbit coupling, a narrow gap in r²SCAN of a compound of Sb, Te, Hg or Tl can be too wide as well as too narrow."]}, "run_times": {"this_property": ["Our DFT code, r²SCAN DFPT permittivity and Born charges with their ground state (16 atoms, 5×5×5 k-mesh, further k-points of its own for the field's response): 70 s on 16 vCPUs (AMD EPYC).", "pydefect, image-charge correction: 2 s on 4 vCPUs (Intel Xeon).", "Its runs, timed or not, include those on its reference."]}}